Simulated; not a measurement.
{"formula": "Co3RuIr12", "space_group": "P4/mmm", "property": "Mössbauer parameters", "of": {"nucleus": "99Ru"}, "method": {"name": "r²SCAN", "program": "dft", "known_error": "In our tests its isomer shifts missed 11 measured ones by 0.06 mm/s on average, of a range of 1.9."}, "notes": ["The parameters are for atoms at rest. Velocities are for the γ ray of 89.4 keV. The coupling is eQVzz, for the excited level's tabulated quadrupole moment Q of +231 mb (Stone, IAEA, INDC(NDS)-0833, 2021).", "The hyperfine field rests on the calculated magnetic order, leaves out its orbital and dipolar parts, which can be as large, and isn't given as a value. In our tests on two oxides, with parallel spins, it was 0.9 and 2.9 times the measured one.", "The isomer shift is against Ru metal, from the density at the nucleus by a straight line that is fitted to the measured shifts of 11 sites. Four of those are complex ions, which we calculated in salts of our own choice. We haven't compared this nucleus's calculated couplings with measured ones.", "Spin–orbit coupling is left out, which can move the gradients at and beside Ir. In our tests it moved some heavy elements' by next to nothing, and Bi's in Bi₂Se₃ by over half.", "The gradients are those of the magnetic state, whose order, uneven filling of the orbitals or slight distortion can give a site a gradient or an asymmetry that the structure's symmetry forbids.", "The remaining notes are on the crystal's structure and ground state.", "r²SCAN puts the magnetic metals Cr, Fe and Co too low in energy beside many of their compounds, so one that has been made can seem unstable, most of all where that element is among its competing phases.", "r²SCAN can give a metal moments that are too large, or that the real one lacks, and can choose the wrong order."], "caution": "Some of these results are doubtful; see the notes after them.", "structure": {"cell": {"a": 3.794, "c": 15.19}, "sites": [["Co", "1a", 0, 0, 0], ["Co", "2g", 0, 0, 0.2457], ["Ru", "1b", 0, 0, 0.5], ["Ir", "1c", 0.5, 0.5, 0], ["Ir", "1d", 0.5, 0.5, 0.5], ["Ir", "2h", 0.5, 0.5, 0.2494], ["Ir", "4i", 0, 0.5, 0.1245], ["Ir", "4i", 0, 0.5, 0.3744]], "relaxed_in": "r²SCAN", "starting_structure": "a calculated one from the Alexandria database"}, "values": {"sites": {"Ru": {"isomer_shift_mm_per_s": -0.16, "quadrupole_coupling_mm_per_s": -0.02, "contact_hyperfine_field_T": null}}}, "ground_state": {"method": "r²SCAN", "program": "dft", "energy_above_hull_meV_per_atom": 30, "magnetic_order": "antiferromagnetic"}, "notes_on_the_results": {"notes": ["At Ru, a coarser mesh of k-points changes the quadrupole coupling by 0.02 mm/s.", "So its gradient, in 10²¹ V/m², isn't given as a value: Vzz = −0.32 along c and η = 0.68.", "At Ru the calculation gives a contact hyperfine field of size 2.3 T.", "By Löwdin's projections, Ru's d orbitals hold 7.20 electrons, and dxy + dx²−y² − (dxz + dyz)/2 − dz² is +0.01, with z along the axis of Vzz. These counts move charge from anions to cations, so they compare only between sites with like neighbours, and to about 0.03 electron. A positive imbalance makes Vzz more positive, but uneven p orbitals, which aren't counted, often outweigh it."]}, "run_times": {"this_property": ["r²SCAN single point with electric field gradients, 2 runs (32 atoms, spin-polarised): 1.7 min (112 k-points) and 2.1 min (252 k-points) on 16 vCPUs (Intel Xeon).", "r²SCAN single point (32 atoms, 800 k-points, spin-polarised): 7.0 min on 32 vCPUs (Intel Xeon).", "Together these used 4.7 vCPU-hours."]}}